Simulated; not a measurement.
{"formula": "HoBi", "space_group": "Fm-3m", "property": "Seebeck coefficient against doping and temperature", "of": {"carriers": "holes"}, "method": {"name": "Boltzmann equation at a constant relaxation time, on r²SCAN's bands with spin–orbit coupling and without rVV10", "program": "VASP 6.6.1 and BoltzTraP2 26.3.1", "known_error": "In our tests on six undoped semimetals at 300 K, it had the wrong sign in four, and missed the measured coefficients by 9 to 177 μV/K. In later tests with our DFT code on ScAs and WSi₂, whose bands overlap by over 1 eV, it had the right signs, and missed their small coefficients by up to 7 μV/K. Our only test on a doped crystal whose bands overlap by over 0.1 eV in r²SCAN was Cu₃SbSe₄, which is really a semiconductor, and there it missed measured coefficients by up to 340 μV/K."}, "notes": ["The bands are VASP's, with its own PAW files, since our DFT code can't give spin–orbit coupling with the PAW files that we made to hold 4f in the core. So their gap without the coupling can differ from the ground state's.", "Each mass is that of one parabolic band with as many holes and the same conductivity or Seebeck coefficient. Those are of the holes alone, and count the undoped crystal's own among them.", "While one sign of carrier conducts, the coefficient depends on how the relaxation time changes with energy, and not on its length. The second set of values has scattering in proportion to the density of states, which in doped crystals missed measurements by more, nearly always falling short, and sometimes had the wrong sign. Among undoped semimetals it had the measured sign in CoSi, NbP, NbAs, TaAs and ScAs, but on r²SCAN's bands not in Fe₂VAl.", "Doping only moves the Fermi level in the static crystal's bands, which is crude at 10²¹ per cm³. Phonon drag and polarons are left out, and whether the crystal can be so doped or so heated isn't calculated.", "The remaining notes are on the crystal's structure and ground state.", "Ho is calculated as trivalent, with its 4f electrons held in the core, so their moment and levels are left out. Its PAW file is pslibrary's, regenerated with an added f projector that was set by agreement with VASP.", "The ground state's values with spin–orbit coupling are our DFT code's without it, plus the changes that VASP finds in r²SCAN, since our DFT code can't add it with our PAW files that hold 4f electrons in the core."], "caution": "Some of these results are doubtful; see the notes after them.", "values": {"net_doping_per_cm3": [1e+18, 1e+19, 1e+20, 1e+21], "seebeck_coefficient_microvolt_per_K": {"300 K": [-6, -6, -6, -1], "600 K": [-12, -12, -12, -1], "900 K": [-17, -17, -16, 1]}, "seebeck_coefficient_with_scattering_by_density_of_states_microvolt_per_K": {"300 K": [1, 1, 1, 1], "600 K": [1, 1, 1, 1], "900 K": [2, 2, 2, 1]}, "conductivity_over_relaxation_time_1e18_per_ohm_m_s": {"300 K": [140, 140, 130, 120], "600 K": [140, 140, 130, 120], "900 K": [140, 140, 140, 120]}, "undoped_seebeck_coefficient_microvolt_per_K": {"300 K": -6, "600 K": -12, "900 K": -17}, "undoped_seebeck_coefficient_with_scattering_by_density_of_states_microvolt_per_K": {"300 K": 1, "600 K": 1, "900 K": 2}, "undoped_conductivity_over_relaxation_time_1e18_per_ohm_m_s": {"300 K": 140, "600 K": 140, "900 K": 140}, "undoped_carriers_of_each_sign_per_cm3": {"300 K": 6.3e+20, "600 K": 6.5e+20, "900 K": 6.7e+20}, "fermi_level_below_the_valence_band_top_eV": {"300 K": [1.0, 1.0, 1.02, 1.24], "600 K": [1.0, 1.0, 1.02, 1.24], "900 K": [1.01, 1.01, 1.03, 1.24]}, "conductivity_mass_in_electron_masses": {"300 K": [0.27, 0.27, 0.27, 0.34], "600 K": [0.27, 0.27, 0.28, 0.34], "900 K": [0.28, 0.28, 0.29, 0.35]}, "seebeck_mass_in_electron_masses": {"300 K": [0.29, 0.29, 0.3, 0.38], "600 K": [0.3, 0.3, 0.3, 0.39], "900 K": [0.31, 0.31, 0.31, 0.42]}, "highest_power_factor_over_relaxation_time_1e10_W_per_m_K2_s": {"900 K": 0.0078}, "doping_at_that_power_factor_per_cm3": {"900 K": 1e+21}, "seebeck_coefficient_at_that_power_factor_microvolt_per_K": {"900 K": 1}, "overlap_of_these_bands_eV": 1.48}, "structure": {"cell": {"a": 6.24}, "sites": [["Ho", "4a", 0, 0, 0], ["Bi", "4b", 0.5, 0.5, 0.5]], "relaxed_in": "r²SCAN+rVV10", "starting_structure": "a measured one from the Crystallography Open Database"}, "ground_state": {"method": "r²SCAN+rVV10", "program": "our DFT code", "energy_above_hull_meV_per_atom": 0, "magnetic_order_without_4f_moments": "none"}, "notes_on_the_results": {"notes": ["The undoped crystal's own electrons and holes change the coefficient by 10 μV/K or more up to 10²¹ per cm³ at 300 K, up to 10²¹ at 600 K and up to 10²¹ at 900 K, and the second set's often at heavier doping and lower temperature too. Those values, of which some even have their sign reversed, hang on the overlap, and on giving electrons and holes the same relaxation time. r²SCAN can close a real gap. In our DFT code and without spin–orbit coupling, HSE06 gives these bands no gap.", "The bands have an overlap of 1.48 eV, against an overlap of 1.04 eV without spin–orbit coupling. A narrow gap or an overlap can change much with the method, and these results with it. The 4f electrons of Ho are held in the core. That leaves out their moments, which would scatter the carriers, and their levels, which may lie in the gap and trap them.", "Within 0.3 eV of their top, the valence bands have maxima at Γ (one valley, shared by 2 bands).", "BoltzTraP2 interpolated the bands from 623 k-points that symmetry leaves distinct, and misses further points in and around the overlap by about 1 meV.", "If the real crystal has a gap, even HSE06 may leave it too narrow or closed, since the structure was relaxed without one, which can move the bonds that set it.", "The undoped values hang on the overlap, and the coefficient above all on the assumption that electrons and holes have the same relaxation time. At 300, 600 and 900 K the two sets disagree even in its sign, so the bands alone don't settle it.", "The highest power factor is sought among the dopings of 10¹⁷ to 10²¹ per cm³ that give the coefficient the carriers' own sign, and leave the Fermi level within 0.5 eV of the overlap. At 900 K it is still rising at one of those limits. At 300 and 600 K there is no such doping. At 900 K its coefficient is under 100 μV/K in size, so the carriers' own conduction of heat would leave a poor thermoelectric."]}, "run_times": {"this_property": ["VASP, r²SCAN single point, 2 runs (2 atoms): 12 s (4×4×4 k-mesh, light settings) and 36 s (12×12×12 k-mesh) on 4 vCPUs (AMD EPYC).", "VASP, r²SCAN single point with band energies (2 atoms, 9×9×9 k-mesh, bands at 72 k-points): 52 s on 4 vCPUs (AMD EPYC).", "VASP, r²SCAN+SOC single point with band energies, 4 runs (2 atoms, 1,024 k-points): from 5.8 min (bands at 35 k-points) to 25 min (bands at 243 k-points) on 4 vCPUs, summing to 58 min.", "BoltzTraP2, band interpolation and Boltzmann transport (2 atoms, 8 bands, 623 irreducible k-points): 42 s on 4 vCPUs (AMD EPYC).", "BoltzTraP2, band interpolation and search for valleys (2 atoms, 8 bands, 623 irreducible k-points): 39 s on 4 vCPUs (AMD EPYC).", "Together these used 4.0 vCPU-hours."]}}